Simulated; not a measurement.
{"formula": "CaNpO4", "space_group": "C2/m", "property": "magnetic ground state among collinear orders", "method": {"name": "r²SCAN", "program": "dft", "known_error": "On compounds of Ce, Yb and the actinides in our tests, it told rightly whether a magnet has a net moment or is an antiferromagnet in 29 of 41, and gave moments to 30 of 43 that have no magnetic order."}, "notes": ["The moments are spins alone, and a site's is that within a sphere whose radius is about 0.4 of its atom's shortest bond.", "A label such as O1 counts that element's sites, in the structure's order.", "The values with spin–orbit coupling rest on a further run, with no atom moved and the spins started along c. All the others leave it out. A small change in an actinide's spin doesn't show that the coupling matters little.", "A partly filled 5f shell has several states in r²SCAN, and a calculation can end in one that is up to 0.1 eV per atom above the lowest, with another gap and another ranking of the magnetic orders. An order of the 5f electrons can distort a crystal far more here than it really does: in our tests it strained a cubic one by 3.5%.", "The moments on neptunium are the spins alone, without the orbital moment, which opposes the spin and is usually as large or larger. The real moments on neptunium, and their order, may be quite different, or they may vanish.", "r²SCAN puts the filled 5f levels of neptunium too high and the empty ones too low, so the real gap may be much wider than r²SCAN's, as it was by 1.5 to 2 eV in our tests of three dioxides.", "With spin–orbit coupling a gap in r²SCAN is usually too narrow, so it needn't be nearer the real one than the gap without."], "caution": "Some of these results are doubtful; see the notes after them.", "structure": {"cell": {"a": 6.401, "b": 4.11, "c": 6.24, "beta": 111.5}, "sites": [["Ca", "2a", 0, 0, 0], ["Np", "2d", 0, 0.5, 0.5], ["O", "4i", 0.1452, 0, 0.4129], ["O", "4i", 0.3992, 0, 0.1654]], "relaxed_in": "r²SCAN", "starting_structure": "a calculated one, made by putting other elements into a structure from the Materials Project or the Crystallography Open Database and relaxing it with the learned potential PET-OMat"}, "values": {"magnetic_order": "ferromagnetic", "kind_of_order_is_decided_in_this_method": false, "net_moment_μB_per_formula_unit": 1.0, "magnetisation_T": 0.15, "site_moments_μB": {"Np": 0.95, "O1": -0.05, "O2": -0.05}, "with_spin_orbit": {"sizes_of_spin_moments_μB": {"Np": 0.87}, "net_spin_moment_μB_per_formula_unit": 0.93}, "without_it_on_the_same_k_points": {"sizes_of_spin_moments_μB": {"Np": 0.95}, "net_spin_moment_μB_per_formula_unit": 1.0}, "list_of_orders_from_another_structure_or_filling": [{"order": "spins opposed in 2/3 of the Np–Np pairs at 3.86 Å, 1/3 at 6.25 Å and 1/3 at 6.69 Å", "energy_meV_per_magnetic_atom": -28}, {"order": "spins opposed in none of the Np–Np pairs at 3.86 Å, all at 6.25 Å and none at 6.69 Å", "energy_meV_per_magnetic_atom": 0.0}, {"order": "parallel spins", "energy_meV_per_magnetic_atom": 0}, {"order": "spins opposed in 2/3 of the Np–Np pairs at 3.86 Å, 1/3 at 6.25 Å and 2/3 at 6.69 Å", "energy_meV_per_magnetic_atom": 16.9}]}, "ground_state": {"method": "r²SCAN", "program": "dft", "energy_above_hull_meV_per_atom": 21}, "notes_on_the_results": {"notes": ["By their coarse meshes of k-points, the list's energies can be several meV off.", "The crystal's relaxation began in space group R-3m with 6 atoms in the primitive cell, and didn't keep that symmetry.", "The crystal lies 21 meV per atom above another structure of this formula, one from Alexandria in space group P2_1/c.", "The magnetic order is undecided, since an order that lay near or below parallel spins in rougher runs has no final run on this structure. The values are for the lowest that has one.", "This is the lowest state found from six collinear starts. The list's distances and energies, per Np, are from rougher runs with fewer k-points, on the structure to which parallel spins first relaxed. With the two compared states relaxed and with the full k-points, the best other state (spins opposed in 2/3 of the pairs at 3.86 Å, 2/3 at 6.25 Å and 2/3 at 6.69 Å) lies 7.1 meV per Np higher. The list leaves out further states, from +16.9 up.", "Parallel spins gain 138 meV per Np by a distortion that changes the crystal's symmetry, to which an opposed order led. Much of that gain may come from another filling of the f orbitals, and not from the atoms' moves.", "Another order, which lay 28 meV per Np below parallel spins in the rougher runs, has no final run on this state's structure. So their lead may be smaller.", "The list is from before parallel spins gained 138 meV per Np, so its differences hold much of that gain, and aren't couplings of the spins."]}}